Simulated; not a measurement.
{"formula": "Zn3N2", "space_group": "Ia-3", "property": "surface energy and band edges", "of": {"face": "(1 1 1)", "termination": "3 Zn, with 6 Zn at 0.25 Å, 3 Zn at 0.54 Å and 6 N at 0.85 Å beneath it as cut"}, "method": {"name": "r²SCAN on a slab", "program": "our DFT code", "known_error": "In our r²SCAN tests on ten faces, ionisation energies were 0.8 eV too low on average and up to 1.7 (MgO and ZnO), and seven faces' affinities 0.4 eV off on average and up to 1.2; the surface energy is untested."}, "notes": ["The cut breaks 14.7 Zn–N (1.99 to 2.28 Å) bonds per nm², for the two new faces together.", "The slab is bare and stoichiometric. A learned potential (PET-OMat) chose its cut and starting positions, from which r²SCAN relaxed it, with its middle held. A reconstruction may have been missed."], "caution": "The crystal's structure or ground state is in some doubt; see the notes after the results.", "structure": {"cell": {"a": 9.716}, "sites": [["Zn", "48e", 0.0997, 0.1484, 0.6234], ["N", "8a", 0, 0, 0], ["N", "24d", 0.2706, 0, 0.25]], "relaxed_in": "r²SCAN", "starting_structure": "a calculated one from the Materials Project", "slab": {"atoms": 240, "thickness_A": 16.8, "surface_cell": {"a": 13.74, "b": 13.74, "gamma": 60.0}}}, "values": {"surface_energy_J_per_m2": 0.87, "ionisation_energy_eV": 3.98, "electron_affinity_eV": 3.86, "gap_at_face_eV": 0.12, "tensile_surface_stress_averaged_over_directions_N_per_m": 1.2, "outer_atoms_move_out_from_slab_middle_A": {"Zn": -0.28}}, "ground_state": {"method": "r²SCAN", "program": "our DFT code", "energy_above_hull_meV_per_atom": 0, "magnetic_order": "none"}, "notes_on_the_results": {"notes": ["HSE06 wasn't run on this slab, and so gives no band edges, but it gives the crystal a gap of 0.92 eV.", "The remaining notes are on the crystal's structure and ground state.", "Only estimates put some other structures of this formula higher, so one may still be lower. They rest partly on a stored DFT result in ABINIT's r²SCAN, shifted by a fit to the scale of our DFT code's r²SCAN, and partly on a structure that a learned potential relaxed, and DFT didn't.", "In r²SCAN, a gap as narrow as this crystal's is often half the real one, or less."]}, "run_times": {"this_property": ["The learned potential PET-OMat, first guess at the structure, which DFT may not use (40 atoms): 9 s on 4 vCPUs (AMD EPYC).", "The learned potential PET-OMat, screening and relaxations of candidate slabs, 4 runs: from 1.7 min (at most 128 atoms, 1 face) to 6.8 min (at most 200 atoms, 6 faces) on 16 vCPUs, summing to 15 min.", "Our DFT code, r²SCAN relaxation in a fixed cell, 6 runs (cell with vacuum, 5 steps): from 51 s (80 atoms, 9 k-points) to 2.2 min (200 atoms, 9 k-points) on 16 vCPUs (AMD EPYC), summing to 8.5 min.", "Our DFT code, r²SCAN single point, 12 runs: from 12 s (40 atoms, 108 k-points) to 6.5 min (120 atoms, 49 k-points, cell with vacuum) on 16 vCPUs (AMD EPYC), summing to 20 min.", "Our DFT code, r²SCAN single point, 2 runs (40 atoms): 76 s (80 k-points) and 77 s (63 k-points) on 4 vCPUs (AMD EPYC).", "Our DFT code, r²SCAN single point with band energies, 3 runs (cell with vacuum): from 3.2 min (120 atoms, 16 k-points, bands at 20 k-points) to 4.0 min (240 atoms, 9 k-points, bands at 6 k-points) on 16 vCPUs (AMD EPYC), summing to 11 min.", "Our DFT code, r²SCAN single point with band energies, 2 runs (40 atoms, bands at 1 k-point): 18 s (32 k-points) and 22 s (4×4×4 k-mesh) on 4 vCPUs (AMD EPYC).", "Our DFT code, HSE06 single point (40 atoms, 32 k-points): 46 s on 16 vCPUs (AMD EPYC).", "Our DFT code, HSE06 single point with band energies (40 atoms, 32 k-points, bands at 2 k-points): 46 s on 32 vCPUs (AMD EPYC).", "Our DFT code, HSE06 single point, 2 runs (4 k-points, cell with vacuum): 1.9 min (80 atoms) and 4.2 min (120 atoms) on 16 vCPUs (AMD EPYC).", "Together these used 17 vCPU-hours.", "These runs were for 3 cuts of its faces together."]}}